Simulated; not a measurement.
{"formula": "FeNb2O6", "space_group": "Pbcn", "property": "Bader charges", "method": {"name": "r²SCAN+U (U = 2.5 eV on Fe), with Bader's analysis of the density", "program": "our DFT code", "known_error": "In our tests on over 100 crystals, our DFT code's and VASP's mean charges of an element differed by 0.01 e in the median, and by about 0.3 e at most, in perchlorates, where our DFT code's match a calculation with all the electrons."}, "notes": ["Sites are numbered by element in the order of the structure's list, and are given only where an element's atoms differ by 0.05 e or more.", "A Bader charge is not an oxidation state: in a salt it's usually smaller, and in an alloy it also counts how the atoms share the space.", "Our own script averages the atoms' charges, and gives any maximum of the density on a bond between two like atoms of a non-metal or metalloid to those atoms.", "The remaining notes are on the crystal's structure and ground state.", "In our tests on oxides, the gap in r²SCAN with a U missed measured ones by 0.5 eV on average, and was about as often too wide as too narrow.", "r²SCAN+U can choose the wrong magnetic order, or give one to a crystal that really has none."], "caution": "The crystal's structure or ground state is in some doubt; see the notes after the results.", "values": {"mean_charges_e": {"Fe": 1.57, "Nb": 2.84, "O": -1.21}, "charges_of_unlike_sites_e": {"O1": -1.15, "O2": -1.22, "O3": -1.25}, "mean_basin_volumes_Å3": {"Fe": 9.3, "Nb": 9.3, "O": 12.7}}, "structure": {"cell": {"a": 14.284, "b": 5.765, "c": 5.051}, "sites": [["Fe", "4c", 0, 0.168, 0.25], ["Nb", "8d", 0.1607, 0.3171, 0.7453], ["O", "8d", 0.0807, 0.1155, 0.8985], ["O", "8d", 0.0966, 0.3987, 0.4234], ["O", "8d", 0.2444, 0.3736, 0.0724]], "relaxed_in": "r²SCAN+U (U = 2.5 eV on Fe)", "starting_structure": "a measured one from the Crystallography Open Database"}, "ground_state": {"method": "r²SCAN+U", "program": "our DFT code", "energy_above_hull_meV_per_atom": 0, "magnetic_order": "antiferromagnetic", "kind_of_order_is_decided_in_this_method": false}, "notes_on_the_results": {"notes": ["The remaining notes are on the crystal's structure and ground state.", "The magnetic order is undecided, since the lowest states are too close to rank with confidence.", "The gap depends on the order: in r²SCAN+U and on the same k-points, another state, with a net moment of 4.0 μB per formula unit, has a gap that is 0.11 eV narrower."]}, "run_times": {"this_property": ["Our DFT code, r²SCAN+U single point with Bader charges (36 atoms, 100 k-points, spin-polarised): 96 s on 16 vCPUs (AMD EPYC)."]}}